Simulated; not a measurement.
{"formula": "NaTlTeF6", "space_group": "P-31c", "property": "relaxed structure and formation energy", "method": {"name": "r²SCAN", "program": "our DFT code", "known_error": "On oxides and halides in our tests, it missed measured formation enthalpies by 0.07 eV per atom and volumes by 1% on average. Its competing phases and elements may have used any of our builds. Put on one zero, their energies agreed within 0.13 meV per atom in nine of ten, but about one magnetic run in fifty ended in another state."}, "notes": ["A learned potential took the relaxation's first steps, and DFT finished it. No distortion of lower symmetry was looked for, except any that an order of spins or orbitals brings, so the crystal may be unstable against one.", "The values with spin–orbit coupling rest on a further run, with no atom moved. All the others leave it out. In our tests on six compounds, our DFT code and VASP differed by 0.01 eV per atom on average in the coupling's effect on the formation energy.", "The hull is built from a list of measured and predicted phases of these elements, in the same method. Most of those were relaxed by a learned potential and then loosely by DFT, which in a few left the potential's cell as it was.", "Without spin–orbit coupling, which lowers free atoms of Tl, Pb, Bi and Po, the cohesive energy is too high.", "The formation energy is relative to bcc Na, hcp Tl, trigonal Te and F₂ molecules.", "Our list of phases has no other structure of this formula, so none was compared.", "Without spin–orbit coupling, the gap in r²SCAN of a halide of Tl or Pb is typically about 10% too narrow.", "With spin–orbit coupling a gap in r²SCAN is usually too narrow, so it needn't be nearer the real one than the gap without."], "values": {"formation_energy_eV_per_atom": -2.291, "energy_above_hull_meV_per_atom": 94, "cohesive_energy_eV_per_atom": 3.48, "band_gap_eV": 4.02, "gap_is_direct": false, "least_direct_gap_eV": 4.04, "density_g_per_cm3": 4.44, "volume_Å3_per_atom": 19.47, "magnetic_order": "none", "formation_energy_with_spin_orbit_eV_per_atom": -2.258, "band_gap_with_spin_orbit_eV": 3.75, "least_direct_gap_with_spin_orbit_eV": 3.77, "dimensions_of_bonding": 3, "is_polar": false, "nearest_neighbours_Å": {"Te–F": 2.08, "Na–F": 2.31, "Tl–F": 2.81}, "neighbours": {"Na": "6 F at 2.31 Å [NaF₆ octahedron, angles 73 to 97°]", "Tl": "6 F at 2.81 Å [TlF₆ octahedron, angles 87 to 93°]", "Te": "6 F at 2.08 Å [TeF₆ octahedron, angles 82 to 93°]", "F": "1 Te at 2.08 Å, 1 Na at 2.31 Å and 1 Tl at 2.81 Å"}, "lowest_mixture_of_other_formulas": [{"formula": "TlTeF5", "space_group": "Pnma", "share_of_atoms": 0.778, "formation_energy_eV_per_atom": -2.222, "structure_is_from": "the Materials Project"}, {"formula": "NaF", "space_group": "Fm-3m", "share_of_atoms": 0.222, "formation_energy_eV_per_atom": -2.951, "structure_is_from": "the Materials Project"}], "energy_above_that_mixture_meV_per_atom": 94}, "structure": {"cell": {"a": 5.939, "c": 11.474}, "sites": [["Na", "2c", "1/3", "2/3", 0.25], ["Tl", "2b", 0, 0, 0], ["Te", "2d", "2/3", "1/3", 0.25], ["F", "12i", 0.028, 0.388, 0.6499]], "relaxed_in": "r²SCAN", "before_relaxation": {"source": "a calculated one from the Alexandria database", "space_group": "P-31c", "cell": {"a": 6.067, "c": 11.406}, "sites": [["Na", "2c", "1/3", "2/3", 0.25], ["Tl", "2b", 0, 0, 0], ["Te", "2d", "2/3", "1/3", 0.25], ["F", "12i", 0.0323, 0.3909, 0.6488]]}}, "notes_on_the_results": {"notes": ["Through its 6 F, Na shares edges with 3 Te, and corners with 6 Tl. Through its 6 F, Tl shares corners with 6 Na and 6 Te. Through its 6 F, Te shares edges with 3 Na, and corners with 6 Tl.", "No moments survive from a start with parallel spins.", "The band gap is indirect, from Γ to a point near k = (0.57, −0.29, 0.42). The least direct gap lies at Γ. Here k is in the reciprocal axes of the conventional cell."]}, "run_times": {"relaxation_and_ground_state": ["The learned potential PET-MAD, first guess at the structure, which DFT may not use (18 atoms): 9 s on 4 vCPUs (AMD EPYC).", "Our DFT code, r²SCAN single point, 2 runs (18 atoms, 32 k-points): 8 s (spin-polarised) and 11 s on 4 vCPUs.", "Our DFT code, r²SCAN relaxation (18 atoms, 32 k-points, 8 steps): 12 s on 4 vCPUs (AMD EPYC).", "Our DFT code, r²SCAN relaxation (18 atoms, 150 k-points, 2 steps): 13 s on 16 vCPUs (Intel Xeon).", "Our DFT code, r²SCAN single point with band energies (18 atoms, 32 k-points, bands at 38 k-points): 7 s on 16 vCPUs (Intel Xeon).", "Our DFT code, r²SCAN single point with band energies (18 atoms, 32 k-points, bands at 15 k-points): 14 s on 4 vCPUs (Intel Xeon).", "Our DFT code, r²SCAN+SOC single point with band energies, 2 runs (18 atoms, 32 k-points): 11 s (bands at 8 k-points) and 11 s (with a search for the band edges over many further k-points) on 16 vCPUs (Intel Xeon).", "Together these used 15 vCPU-minutes."]}}